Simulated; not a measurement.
{"formula": "CaMnTeO6", "space_group": "P312", "property": "relaxed structure and formation energy", "method": {"name": "r²SCAN+U (U = 1.7 eV on Mn)", "program": "dft", "known_error": "On oxides and halides with a U in our tests, it missed measured formation enthalpies by 0.03 eV per atom and volumes by 1% on average. Its competing phases and elements may have used any of our builds. Put on one zero, their energies agreed within 0.13 meV per atom in nine of ten, but about one magnetic run in fifty ended in another state."}, "notes": ["A learned potential took the relaxation's first steps, and DFT finished it. No distortion of lower symmetry was looked for, except any that an order of spins or orbitals brings, so the crystal may be unstable against one.", "The values with spin–orbit coupling rest on a further run, with no atom moved and the spins started along c. All the others leave it out.", "The hull is built from a list of measured and predicted phases of these elements, in the same method. Most of those were relaxed by a learned potential and then loosely by DFT, which in a few left the potential's cell as it was.", "The energies of the metals with a U, and of O₂, F₂ and Cl₂, each have a shift that is fitted to measured formation enthalpies.", "The formation energy is relative to fcc Ca, Mn's fitted energy, trigonal Te and O₂'s fitted energy.", "Its gap is called direct or indirect in the zone of the magnetic cell, which is 4 times as large as the crystal's primitive cell and folds its bands.", "In our tests on oxides, the gap in r²SCAN with a U missed measured ones by 0.5 eV on average, and was about as often too wide as too narrow.", "r²SCAN+U can choose the wrong magnetic order, or give one to a crystal that really has none."], "values": {"formation_energy_eV_per_atom": -2.053, "energy_above_hull_meV_per_atom": 0, "band_gap_eV": 2.98, "gap_is_direct": false, "least_direct_gap_eV": 3.09, "density_g_per_cm3": 4.74, "volume_Å3_per_atom": 12.41, "magnetic_order": "antiferromagnetic", "kind_of_order_is_decided_in_this_method": true, "net_moment_μB_per_formula_unit": 0.0, "formation_energy_with_spin_orbit_eV_per_atom": -2.045, "band_gap_with_spin_orbit_eV": 2.98, "dimensions_of_bonding": 3, "is_polar": false, "nearest_neighbours_Å": {"Mn–O": 1.91, "Te–O": 1.93, "Ca–O": 2.38}, "neighbours": {"Ca": "6 O at 2.38 Å [CaO₆ octahedron, angles 86 to 94°]", "Mn": "6 O at 1.91 Å [MnO₆ octahedron, angles 81 to 95°]", "Te": "6 O at 1.93 Å [TeO₆ octahedron, angles 80 to 95°]", "O": "1 Mn at 1.91 Å, 1 Te at 1.93 Å (Mn–O–Te 99°) and 1 Ca at 2.38 Å"}, "shortest_distances_of_other_pairs_Å": {"Ca–Mn": 3.86}, "lowest_mixture_of_other_formulas": [{"formula": "CaTeO4", "space_group": "Pbcn", "share_of_atoms": 0.667, "formation_energy_eV_per_atom": -2.062, "structure_is_from": "the Materials Project"}, {"formula": "MnO2", "space_group": "P4_2/mnm", "share_of_atoms": 0.333, "formation_energy_eV_per_atom": -1.836, "structure_is_from": "the Materials Project"}], "energy_above_that_mixture_meV_per_atom": -67}, "structure": {"cell": {"a": 5.051, "c": 5.057}, "sites": [["Ca", "1a", 0, 0, 0], ["Mn", "1d", "1/3", "2/3", 0.5], ["Te", "1f", "2/3", "1/3", 0.5], ["O", "6l", 0.0031, 0.3732, 0.7099]], "relaxed_in": "r²SCAN+U (U = 1.7 eV on Mn)", "before_relaxation": {"source": "a calculated one, made by putting other elements into a structure from the Materials Project or the Crystallography Open Database and relaxing it with the learned potential PET-OMat", "space_group": "P312", "cell": {"a": 5.12, "c": 5.115}, "sites": [["Ca", "1a", 0, 0, 0], ["Mn", "1d", "1/3", "2/3", 0.5], ["Te", "1f", "2/3", "1/3", 0.5], ["O", "6l", 0.0027, 0.373, 0.7109]]}}, "notes_on_the_results": {"notes": ["Through its 6 O, Ca shares corners with 6 Mn and 6 Te. Through its 6 O, Mn shares edges with 3 Te, and corners with 6 Ca. Through its 6 O, Te shares edges with 3 Mn, and corners with 6 Ca.", "Another structure of this formula, one from Alexandria in space group P-31c, is level with the crystal, and has nearly the same volume.", "Occupations of the d shells' natural orbitals, out of 1 for each spin, with U = 1.7 eV on Mn: Mn, majority 0.99 × 3, 0.48 × 2 and minority 0.32 × 2, 0.13 × 2, 0.11."]}, "run_times": {"relaxation_and_ground_state": ["The learned potential PET-OMat, first guess at the structure, which DFT may not use (9 atoms): 9 s on 4 vCPUs (AMD EPYC).", "r²SCAN+U single point, 6 runs (spin-polarised): from 6 s (9 atoms, 4×4×4 k-mesh, light settings) to 31 s (9 atoms, 8×8×8 k-mesh) on 4 vCPUs, summing to 75 s.", "r²SCAN+U single point, 2 runs (spin-polarised): 8 s (36 atoms, 16 k-points, light settings) and 19 s (18 atoms, 256 k-points) on 16 vCPUs (AMD EPYC).", "r²SCAN+U single point (36 atoms, 128 k-points, spin-polarised): 5 s on one H100 GPU.", "r²SCAN+U relaxation (9 atoms, 96 k-points, spin-polarised, 6 steps): 16 s on 4 vCPUs (Intel Xeon 6975P-C).", "r²SCAN+U single point (9 atoms, 4×4×4 k-mesh, light settings): 3 s on 4 vCPUs (AMD EPYC 9R45).", "r²SCAN+U single point with band energies, 3 runs (36 atoms, spin-polarised): from 23 s (16 k-points, bands at 9 k-points) to 70 s (128 k-points, bands at 35 k-points) on 16 vCPUs (AMD EPYC), summing to 2.6 min.", "r²SCAN+U+SOC single point with band energies (36 atoms, 16 k-points, bands at 9 k-points): 3.0 min on 16 vCPUs (AMD EPYC).", "Together these used 1.7 vCPU-hours and 5 s of an H100."]}}